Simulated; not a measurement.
{"formula": "Ag2SeO4", "space_group": "Fddd", "property": "elastic stiffness", "method": {"name": "r²SCAN, from the stresses under strains of about 1% with the atoms relaxed, at 0 K", "program": "dft", "known_error": "In our tests of r²SCAN on semiconductors and insulators without moments, the bulk modulus was typically 6% from the measured one (167 crystals), and the shear modulus 4%, mostly too high (57)."}, "notes": ["The constants are the independent ones, in Voigt's notation, with x along a and y in the plane of a and b.", "The first three moduli are a polycrystal's, as Hill's means of Reuss's and Voigt's bounds, and they give the sound speeds and the Debye temperature. The hydrostatic bulk modulus is a single crystal's, in the limit of zero pressure. The minimum conductivity is Cahill's estimate of what vibrations alone would carry in the same solid fully disordered, at high temperature, and isn't the crystal's.", "An elastically stable crystal can still have unstable vibrations.", "The remaining notes are on the crystal's structure and ground state.", "r²SCAN puts Cu's and Ag's filled d levels too high, so such a compound's gap is typically 0.8 to 1.5 eV too narrow, and can close."], "caution": "Some of these results are doubtful; see the notes after them.", "structure": {"origin_choice": 2, "cell": {"a": 5.818, "b": 11.063, "c": 12.824}, "sites": [["Ag", "16f", 0.125, 0.427, 0.125], ["Se", "8a", 0.125, 0.125, 0.125], ["O", "32h", 0.0347, 0.2856, 0.4492]], "relaxed_in": "r²SCAN", "starting_structure": "a measured one from the Crystallography Open Database"}, "values": {"bulk_modulus_GPa": 63.4, "shear_modulus_GPa": 7.8, "young_modulus_GPa": 22.6, "poisson_ratio": 0.44, "elastically_stable": true, "elastic_constants_GPa": {"C11": 72.0, "C12": 52.6, "C13": 61.0, "C22": 62.1, "C23": 63.3, "C33": 125, "C44": 4.9, "C55": 15.5, "C66": 2.4}, "density_g_per_cm3": 5.77, "hydrostatic_bulk_modulus_GPa": 58.7, "bulk_modulus_bounds_GPa": [58.7, 68.1], "shear_modulus_bounds_GPa": [5.6, 10.0], "universal_anisotropy_index": 4.1, "bulk_over_shear_modulus": 8.09, "young_moduli_along_x_y_z_GPa": [26.5, 18.9, 58.5], "linear_compressibilities_along_x_y_z_per_TPa": [5.85, 12.2, -1.03], "longitudinal_sound_speed_km_per_s": 3.58, "transverse_sound_speed_km_per_s": 1.17, "mean_sound_speed_km_per_s": 1.33, "debye_temperature_K": 161, "minimum_lattice_thermal_conductivity_W_per_m_K": 0.55}, "ground_state": {"method": "r²SCAN", "program": "dft", "energy_above_hull_meV_per_atom": 0, "magnetic_order": "none"}, "notes_on_the_results": {"notes": ["The crystal is so anisotropic that its polycrystal's shear modulus, and what follows from that, is only a rough guide.", "The remaining notes are on the crystal's structure and ground state.", "Its cell's b ends 6% longer than in the measured structure from which it began, which is beyond the usual error."]}, "run_times": {"this_property": ["r²SCAN relaxation in a fixed cell for the elastic constants, 7 runs (14 atoms, 256 k-points): from 8 s (1 step) to 36 s (6 steps) on 16 vCPUs, summing to 3.2 min.", "r²SCAN single point for the elastic constants (14 atoms, 256 k-points): 23 s on 4 vCPUs (Intel Xeon).", "Together these used 52 vCPU-minutes."]}}